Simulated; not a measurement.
{"formula": "YbOs2P2", "space_group": "I4/mmm", "property": "orbital make-up of the electronic states", "method": {"name": "r²SCAN, with Löwdin's projections of the states", "program": "our DFT code", "known_error": "In our tests on 61 crystals, our DFT code and VASP agreed within 0.05 eV on a centre and 1 point on a share nine times in ten, but another choice of orbitals often changes a share by 10 to 60% of itself, and typically moves a centre by 0.1 eV, or by 0.3 for an early metal's d and 0.7 for a metal's p."}, "notes": ["Our DFT code projects the states on free atoms' orbitals, made orthogonal by Löwdin's method, and our own script averages over energy, so counts and shares are approximate.", "A shell's centre is the mean energy of the middle 80% of its filled states, over all its element's atoms, and its marks are the means around their 10% and 90% points. Its count includes its share of the bonds, so a formally empty shell has one too.", "Energies are from the Fermi level, and states are counted down to −12 eV, or −17 for Yb 5d and P 3p. A shell may have gaps between its marks, so its centre is a mean and needn't be a level. Weight in a distant band can pull a mark far out, and the centre too.", "Densities of states are of both spins, and are converged to about 5%, except beside narrow peaks and in dips. Those at the Fermi level are averaged over about 0.1 eV, so beside a steep edge they take in its tail.", "The rest of the states lies in shells that aren't named, such as most elements' outer s, or in no orbital, as between the atoms. Most metals' empty p shells aren't projected on, so their neighbours' counts and shares take in part of that weight.", "The d shell of Yb is wide enough to take in part of the neighbours' states, so its weight in the filled states and at the Fermi level can be too high.", "These states are calculated without spin–orbit coupling, which would split Os 5d and Yb 4f.", "The remaining notes are on the crystal's structure and ground state.", "r²SCAN binds trivalent Yb too weakly, by about 0.6 eV for each Yb atom beyond its usual error, and divalent YbCl₂ by 0.4, in our tests against measurement. It also puts Yb's filled 4f levels too high, which narrows the gap of a compound of divalent Yb or closes it."], "caution": "The crystal's structure or ground state is in some doubt; see the notes after the results.", "values": {"filled_shells": {"Yb 5d": {"electrons_per_atom": 2.0, "centre_eV": null, "lower_mark_eV": null, "upper_mark_eV": -0.7}, "Yb 4f": {"electrons_per_atom": 13.7, "centre_eV": -0.46, "lower_mark_eV": -0.6, "upper_mark_eV": -0.3}, "Os 5d": {"electrons_per_atom": 7.1, "centre_eV": -3.48, "lower_mark_eV": -6.7, "upper_mark_eV": -1.1}, "P 3p": {"electrons_per_atom": 3.3, "centre_eV": -5.97, "lower_mark_eV": -8.2, "upper_mark_eV": -2.9}}, "states_at_the_fermi_level_per_eV_per_atom": 0.46, "mean_states_per_eV_per_atom_in_ranges_from_the_fermi_level": {"−1.5 to 0 eV": 2.25, "−0.3 to 0 eV": 0.89, "0 to 0.3 eV": 0.37, "0 to 1.5 eV": 0.35}, "shares_at_the_fermi_level_percent": {"Yb 4f": 40, "Os 5d": 29, "Yb 5d": 12, "P 3p": 8, "the rest": 11}, "states_at_the_fermi_level_per_eV_per_atom_of_its_element": {"Yb 5d": 0.27, "Yb 4f": 0.92, "Os 5d": 0.33, "P 3p": 0.088}}, "structure": {"cell": {"a": 4.07, "c": 9.493}, "sites": [["Yb", "2a", 0, 0, 0], ["Os", "4d", 0, 0.5, 0.25], ["P", "4e", 0, 0, 0.3723]], "relaxed_in": "r²SCAN", "starting_structure": "a calculated one from the Open Quantum Materials Database"}, "ground_state": {"method": "r²SCAN", "program": "our DFT code", "energy_above_hull_meV_per_atom": 0, "magnetic_order": "none"}, "notes_on_the_results": {"notes": ["Part of Yb 5d lies far down, among the s bands, which pull its lower mark down to −13.1 eV, and can pull its centre too, which comes out at −4.91 eV, so neither is given as a value.", "Within 1.5 eV of the Fermi level the density of states, per eV and atom and averaged over about 0.1 eV, is highest (10.39) at −0.45 eV. It stays above half of that from −0.58 to −0.33 eV. Within 1.5 eV of the Fermi level it is lowest (0.22) at +0.90 eV.", "The remaining notes are on the crystal's structure and ground state.", "Spin–orbit coupling takes the ground state's density of states at the Fermi level from 0.46 to 0.72 per eV per atom. So large a change may come from a sharp peak, and is then unreliable."]}, "run_times": {"this_property": ["Our DFT code, r²SCAN single point with density of states (5 atoms, 10×10×10 k-mesh, 18×18×18 k-mesh for the density of states): 22 s on 4 vCPUs (AMD EPYC)."]}}